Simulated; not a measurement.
{"formula": "Ca3IrAg2", "space_group": "Cmmm", "property": "plasma frequency and Fermi velocity", "method": {"name": "r²SCAN", "program": "The DFT code and BoltzTraP2 26.3.1", "known_error": "In our tests on 28 metals, its plasma frequencies missed the measured ones by 13% in the median and were mostly too high, most of all in the magnets Fe and FeSn, at 1.7 and 2.6 times the measured."}, "notes": ["BoltzTraP2 interpolated the bands from 898 irreducible k-points. The sums over the Fermi surface are at 300 K, without spin–orbit coupling. The plasma frequency is Drude's, unscreened. All electrons are taken to have one mean free path λ, which isn't calculated. Correlations that make electrons heavier are left out."], "structure": {"cell": {"a": 5.013, "b": 15.035, "c": 7.301}, "sites": [["Ca", "4k", 0, 0, 0.2329], ["Ca", "8n", 0, 0.3263, 0.2251], ["Ir", "4i", 0, 0.1609, 0], ["Ag", "2b", 0.5, 0, 0], ["Ag", "2c", 0.5, 0, 0.5], ["Ag", "4j", 0, 0.1635, 0.5]], "relaxed_in": "r²SCAN", "starting_structure": "a calculated one from the Alexandria database"}, "values": {"plasma_frequency_eV": 3.96, "rms_fermi_velocity_1e5_m_per_s": 6.57, "resistivity_times_mean_free_path_1e-16_ohm_m2": 21.8, "lowest_plasma_frequency_eV": 3.84, "highest_plasma_frequency_eV": 4.12, "resistivity_times_mean_free_path_along_best_axis_1e-16_ohm_m2": 21.4, "resistivity_times_mean_free_path_along_worst_axis_1e-16_ohm_m2": 22.3}, "ground_state": {"method": "r²SCAN", "program": "dft", "energy_above_hull_meV_per_atom": 69, "magnetic_order": "none"}, "notes_on_the_results": {"notes": ["The plasma frequency is 4.12 eV along c, 3.91 along a and 3.84 along b, with a root mean square of 3.96. On their own k-mesh, these sums have 0.32 states per eV and atom at the Fermi level.", "The resistivity times λ is 21.4 × 10⁻¹⁶ Ω m² along c, 21.6 along a and 22.3 along b, with a harmonic mean of 21.8."]}, "run_times": {"this_property": ["r²SCAN single point with band energies, 7 runs (12 atoms, 160 k-points): from 14 s (bands at 144 k-points) to 89 s (bands at 320 k-points) on 16 vCPUs, summing to 5.3 min.", "BoltzTraP2, band interpolation and Boltzmann transport, 4 runs (12 atoms, 6 bands): from 7 s (60 irreducible k-points) to 12 s (898 irreducible k-points) on 4 vCPUs (AMD EPYC), summing to 35 s.", "Together these used 87 vCPU-minutes."]}}